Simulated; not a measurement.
{"subject": "Diffusion of Ti along the coincidence interface of Ru(0001) with N-terminated wurtzite AlN(000-1)", "series": ["Solutes and the host's own atoms diffusing along the coincidence interface of Ru(0001) with N-terminated wurtzite AlN(000-1), in which the moving element changes", "Diffusion of Ti along interfaces of Ru (hcp), in which the liner or cap changes"], "method": "Plane-wave PAW r²SCAN, at a cutoff of 510 eV, with no spin–orbit coupling, zero-point energy, tunnelling or entropy. The periodic cell has 156 sites and one defect, 9.4 Å from its images. Its size is fixed, as are the atoms at its second interface, 15.0 Å away through the Ru and 10.3 Å on the other side. The perfect crystal's cell has 96 sites, and meshes that are about as dense. A learned potential proposed the defect's forms and the hops between them, some of several atoms at once, from 4.5 Å into the Ru, where heights are negative, to 1.0 Å beyond the interface. The guest wasn't tried on the sites of the AlN or inside that, where it may lie lower. An optimiser of ours then relaxed on r²SCAN's forces the forms that might be lowest, and the forms and saddles of the lowest routes, aiming at 0.03 eV/Å, on 6 k-points and with a Gaussian smearing of 0.25 eV. Those runs had no spin. It passed by those of the host's hops that the potential, corrected by the case's DFT results, put about 0.3 eV or more under their route's top. Hops in which atoms pass from site to site in a ring round the cell were left out. Each relaxed hop was traced from end to end, in steps that move no atom by more than about 1 Å, so a short one may have no points but its ends and its top. No frequencies were calculated. Each energy is a single point on 31 k-points, with a search for lower electronic states, extrapolated from a smearing of 0.15 eV. There the program solves a few k-points and interpolates to the rest, and the search's trials take a coarser mesh. The other methods are such single points on r²SCAN's deciding structures, on 31 k-points, scaled to their own volume of Ru: PBEsol (480 eV, lengths × 0.9954) and RPBE (480 eV, lengths × 1.0116). Lengths, charges and moments are r²SCAN's. A route is a chain of hops that carries Ti on without end, at least partly along the named direction, and its migration barrier is its highest point over that defect's lowest form. A guest and its vacancy or extra atom travel together, within about half the cell's width, so routes on which they part are left out. Each activation energy counts from the lowest state in its own cell, so where the interface binds the mover it can have a higher one than the crystal and still carry more. An activation energy adds the cost of forming that defect from the lowest state of Ti in the same cell, with the host's atoms taken from or given to the perfect crystal.", "known_errors": "In random cases without a gap, a second search, twice as hard and on another potential, changed the easiest direction's value by 0.03 eV on average (2% of the mean value), and by over 0.1 eV in 4 of 32, and the other direction's by 0.02 eV on average (1% of the mean value), and by over 0.1 eV in 3 of 32. In tests, mostly of metals' grain boundaries, a new search in a cell of about twice the area changed the easiest direction's value by 0.15 eV on average (8% of the mean value), and by over 0.1 eV in 7 of 12, and the other direction's by 0.13 eV on average (6% of the mean value), and by over 0.1 eV in 3 of 11. One ordered boundary or interface at 0 K isn't a real one, which is more disordered and has many routes.", "lab_check": "This sort missed its lab check, of activation energies along wires' interfaces. Differences between liners or caps were off by 0.39 eV, or 128% of their measured size. Real liners and caps are often amorphous, and ours are crystals.", "clean_interface": {"method": "r²SCAN", "surface_cells_of_wire_and_partner": [4, 3], "angle_between_their_shortest_lattice_vectors_deg": 30.0, "wire_strain_percent": 0, "partner_principal_strains_percent": [0.5, 0.5], "wire_thickness_A": 15.0, "partner_thickness_A": 10.3, "wire_atoms_in_a_full_layer": 12, "wire_atoms_added_at_the_interface": 0, "wires_outer_layers": [{"atoms": 12, "spacing_from_the_partners_first_layer_A": 2.09}], "pairs_across_the_interface": {"Ru-Al": {"shortest_A": 2.83, "within_3.2_A": {"pairs_per_nm2": 11.8, "mean_A": 2.83}}, "Ru-N": {"shortest_A": 2.2, "within_2.6_A": {"pairs_per_nm2": 11.8, "mean_A": 2.2}}}, "work_of_separation_J_m2": 3.52, "work_of_parting_one_layer_within_the_wire_J_m2": 5.36, "found_by": "learned potentials' searches over translations and the number of the wire's atoms, with the lowest forms relaxed in r²SCAN. The orientation and termination were chosen, and the interface was kept sharp."}, "doubts": ["Some of these results are doubtful; see the notes after them."], "in_the_perfect_crystal": [{"defect": "Ti on a site", "searched": {"PET-MAD": {"starts": 5, "forms": 1}, "r²SCAN": {"forms": 1}}, "forms": [{"form": "A", "Ti": {"neighbours_A": {"Ru": [2.66, 2.66, 2.66, 2.66, 2.66, 2.66, 2.72, 2.73, 2.73, 2.73, 2.73, 2.73]}, "next_atom_beyond_those_A": 3.77, "Voronoi_volume_A3": 13.8, "from_the_nearest_Ru_site_A": 0.0, "Bader_charge_e": 1.46}, "over_the_lowest_form_eV": {"r²SCAN": 0.0}}], "lowest_form_over_the_lowest_state_of_Ti_here_eV": {"r²SCAN": 0.0, "PBEsol": 0.0, "RPBE": 0.0}}, {"defect": "Ti in place of Ru, with one Ru vacancy", "searched": {"PET-MAD": {"starts": 40, "forms": 15, "paths": 51}, "r²SCAN": {"forms": 9, "paths": 2, "further_tops_looked_at": 6}}, "forms": [{"form": "A", "Ti": {"neighbours_A": {"Ru": [2.61, 2.61, 2.65, 2.65, 2.72, 2.72, 2.72, 2.75, 2.75, 2.78, 2.78]}, "next_atom_beyond_those_A": 3.67, "Voronoi_volume_A3": 15.2, "from_the_nearest_Ru_site_A": 0.13, "Bader_charge_e": 1.45}, "emptiest_Ru_site_before_it_was_emptied": {"neighbours_A": {"Ru": [2.64, 2.64, 2.64, 2.64, 2.64, 2.64, 2.7, 2.7, 2.7, 2.7, 2.7, 2.7]}, "next_atom_beyond_those_A": 3.78, "Voronoi_volume_A3": 13.5}, "nearest_atom_to_that_site_now_A": 2.51, "Ti_to_that_A": 2.51, "over_the_lowest_form_eV": {"r²SCAN": 0.0}}, {"form": "B", "Ti": {"neighbours_A": {"Ru": [2.62, 2.62, 2.65, 2.67, 2.67, 2.7, 2.7, 2.71, 2.76, 2.8, 2.87]}, "next_atom_beyond_those_A": 3.66, "Voronoi_volume_A3": 15.2, "from_the_nearest_Ru_site_A": 0.13, "Bader_charge_e": 1.45}, "emptiest_Ru_site_before_it_was_emptied": {"neighbours_A": {"Ru": [2.64, 2.64, 2.64, 2.64, 2.64, 2.64, 2.7, 2.7, 2.7, 2.7, 2.7, 2.7]}, "next_atom_beyond_those_A": 3.78, "Voronoi_volume_A3": 13.5}, "nearest_atom_to_that_site_now_A": 2.58, "Ti_to_that_A": 2.58, "over_the_lowest_form_eV": {"r²SCAN": 0.07}}, {"form": "C", "Ti": {"neighbours_A": {"Ru": [2.66, 2.66, 2.66, 2.66, 2.67, 2.67, 2.72, 2.72, 2.72, 2.72, 2.72, 2.73]}, "next_atom_beyond_those_A": 3.77, "Voronoi_volume_A3": 13.8, "from_the_nearest_Ru_site_A": 0.0, "Bader_charge_e": 1.46}, "emptiest_Ru_site_before_it_was_emptied": {"neighbours_A": {"Ru": [2.64, 2.64, 2.64, 2.64, 2.64, 2.64, 2.7, 2.7, 2.7, 2.7, 2.7, 2.7]}, "next_atom_beyond_those_A": 3.78, "Voronoi_volume_A3": 13.5}, "nearest_atom_to_that_site_now_A": 2.6, "Ti_to_that_A": 6.58, "over_the_lowest_form_eV": {"r²SCAN": 0.07}}, {"form": "D", "Ti": {"neighbours_A": {"Ru": [2.66, 2.66, 2.66, 2.66, 2.66, 2.66, 2.71, 2.71, 2.72, 2.72, 2.74, 2.74]}, "next_atom_beyond_those_A": 3.77, "Voronoi_volume_A3": 13.8, "from_the_nearest_Ru_site_A": 0.01, "Bader_charge_e": 1.45}, "emptiest_Ru_site_before_it_was_emptied": {"neighbours_A": {"Ru": [2.64, 2.64, 2.64, 2.64, 2.64, 2.64, 2.7, 2.7, 2.7, 2.7, 2.7, 2.7]}, "next_atom_beyond_those_A": 3.78, "Voronoi_volume_A3": 13.5}, "nearest_atom_to_that_site_now_A": 2.61, "Ti_to_that_A": 4.69, "over_the_lowest_form_eV": {"r²SCAN": 0.08}}], "lowest_form_over_the_lowest_state_of_Ti_here_eV": {"r²SCAN": 2.77, "PBEsol": 2.97, "RPBE": 2.6}, "main_hops": [{"hop": 1, "between_forms": ["A", "A"], "atoms_that_move_A": [["Ti", 2.38]], "Ti_at_the_top": {"neighbours_A": {"Ru": [2.43, 2.44, 2.44, 2.44]}, "next_atom_beyond_those_A": 2.99, "Voronoi_volume_A3": 17.2, "Bader_charge_e": 1.43}, "top_over_its_two_ends_eV": {"r²SCAN": [0.69, 0.69]}, "top_over_the_lowest_form_eV": {"r²SCAN": 0.69}}, {"hop": 2, "between_forms": ["A", "B"], "atoms_that_move_A": [["Ru", 2.65]], "Ru_at_the_top": {"neighbours_A": {"Ti": [2.38], "Ru": [2.44, 2.48, 2.5]}, "next_atom_beyond_those_A": 2.92, "Voronoi_volume_A3": 17.2, "Bader_charge_e": -0.14}, "top_over_its_two_ends_eV": {"r²SCAN": [2.29, 2.22]}, "top_over_the_lowest_form_eV": {"r²SCAN": 2.29}}], "lowest_route_in_any_direction": {"hops_in_a_repeat": 6, "repeat_A": 4.26, "highest_hop": 2, "migration_barrier_eV": {"r²SCAN": 2.29, "PBEsol": 2.35, "RPBE": 2.13}}}, {"defect": "Ti as an interstitial, or on a site beside an interstitial Ru atom", "not_calculated": "The learned potential put this defect's forms, and any routes that it found, over 1 eV above another's."}], "at_the_interface": [{"defect": "Ti on a site", "searched": {"PET-MAD": {"starts": 20, "forms": 4}, "r²SCAN": {"forms": 1}}, "forms": [{"form": "A", "Ti": {"height_A": -0.49, "neighbours_A": {"N": [2.3, 2.3, 2.3]}, "next_atom_beyond_those_A": 2.58, "Voronoi_volume_A3": 13.1, "from_the_nearest_Ru_site_A": 0.6, "Bader_charge_e": 1.58}, "over_the_lowest_form_eV": {"r²SCAN": 0.0}}], "lowest_form_over_the_lowest_state_of_Ti_here_eV": {"r²SCAN": 0.0, "PBEsol": 0.0, "RPBE": 0.0}}, {"defect": "Ti in place of Ru, with one Ru vacancy", "searched": {"PET-MAD": {"starts": 88, "forms": 61, "paths": 118}, "r²SCAN": {"forms": 13, "paths": 12, "further_tops_looked_at": 8}}, "forms": [{"form": "A", "Ti": {"height_A": -0.52, "neighbours_A": {"N": [2.31, 2.31, 2.31]}, "next_atom_beyond_those_A": 2.58, "Voronoi_volume_A3": 13.4, "from_the_nearest_Ru_site_A": 0.57, "Bader_charge_e": 1.59}, "emptiest_Ru_site_before_it_was_emptied": {"height_A": -1.08, "neighbours_A": {"Ru": [2.55, 2.55, 2.55, 2.55, 2.55, 2.55, 2.86, 2.86, 2.86], "N": [2.8, 2.8, 2.8], "Al": [3.23, 3.23, 3.23]}, "next_atom_beyond_those_A": 3.7, "Voronoi_volume_A3": 13.7}, "nearest_atom_to_that_site_now_A": 2.43, "Ti_to_that_A": 5.44, "over_the_lowest_form_eV": {"r²SCAN": 0.0}}, {"form": "B", "Ti": {"height_A": -0.55, "neighbours_A": {"N": [2.22, 2.35, 2.35], "Ru": [2.55, 2.61, 2.61], "Al": [2.8, 2.8]}, "next_atom_beyond_those_A": 2.95, "Voronoi_volume_A3": 13.9, "from_the_nearest_Ru_site_A": 0.54, "Bader_charge_e": 1.57}, "emptiest_Ru_site_before_it_was_emptied": {"height_A": -1.03, "neighbours_A": {"N": [2.2], "Ru": [2.53, 2.55, 2.58, 2.65, 2.71, 2.71, 2.72, 2.72, 2.86], "Al": [2.83]}, "next_atom_beyond_those_A": 3.25, "Voronoi_volume_A3": 13.3}, "nearest_atom_to_that_site_now_A": 2.06, "Ti_to_that_A": 2.97, "over_the_lowest_form_eV": {"r²SCAN": 0.4}}, {"form": "C", "Ti": {"height_A": -0.79, "neighbours_A": {"N": [2.0]}, "next_atom_beyond_those_A": 2.48, "Voronoi_volume_A3": 14.1, "from_the_nearest_Ru_site_A": 0.26, "Bader_charge_e": 1.52}, "emptiest_Ru_site_before_it_was_emptied": {"height_A": -1.08, "neighbours_A": {"Ru": [2.55, 2.55, 2.55, 2.55, 2.55, 2.55, 2.86, 2.86, 2.86], "N": [2.8, 2.8, 2.8], "Al": [3.23, 3.23, 3.23]}, "next_atom_beyond_those_A": 3.7, "Voronoi_volume_A3": 13.7}, "nearest_atom_to_that_site_now_A": 2.45, "Ti_to_that_A": 2.97, "over_the_lowest_form_eV": {"r²SCAN": 0.97}}, {"form": "D", "Ti": {"height_A": -0.88, "neighbours_A": {"N": [2.11], "Ru": [2.44, 2.6, 2.7, 2.72, 2.74, 2.75, 2.77, 2.84], "Al": [2.73]}, "next_atom_beyond_those_A": 3.01, "Voronoi_volume_A3": 13.6, "from_the_nearest_Ru_site_A": 0.16, "Bader_charge_e": 1.53}, "emptiest_Ru_site_before_it_was_emptied": {"height_A": -1.03, "neighbours_A": {"N": [2.2], "Ru": [2.53, 2.55, 2.58, 2.65, 2.71, 2.71, 2.72, 2.72, 2.86], "Al": [2.83]}, "next_atom_beyond_those_A": 3.25, "Voronoi_volume_A3": 13.3}, "nearest_atom_to_that_site_now_A": 2.01, "Ti_to_that_A": 5.36, "over_the_lowest_form_eV": {"r²SCAN": 1.07}}, {"form": "E", "Ti": {"height_A": -0.79, "neighbours_A": {"N": [2.0]}, "next_atom_beyond_those_A": 2.54, "Voronoi_volume_A3": 14.2, "from_the_nearest_Ru_site_A": 0.29, "Bader_charge_e": 1.53}, "emptiest_Ru_site_before_it_was_emptied": {"height_A": -1.03, "neighbours_A": {"N": [2.2], "Ru": [2.53, 2.55, 2.58, 2.65, 2.71, 2.71, 2.72, 2.72, 2.86], "Al": [2.83]}, "next_atom_beyond_those_A": 3.25, "Voronoi_volume_A3": 13.3}, "nearest_atom_to_that_site_now_A": 2.06, "Ti_to_that_A": 2.71, "over_the_lowest_form_eV": {"r²SCAN": 1.16}}], "lowest_form_over_the_lowest_state_of_Ti_here_eV": {"r²SCAN": 0.97, "PBEsol": 1.13, "RPBE": 0.84}, "main_hops": [{"hop": 1, "between_forms": ["B", "C"], "atoms_that_move_A": [["Ti", 3.04]], "Ti_at_the_top": {"height_A": -0.79, "neighbours_A": {"N": [2.27, 2.32], "Ru": [2.36, 2.38, 2.51], "Al": [2.61]}, "next_atom_beyond_those_A": 2.98, "Voronoi_volume_A3": 15.9, "Bader_charge_e": 1.53}, "top_over_its_two_ends_eV": {"r²SCAN": [1.86, 1.28]}, "top_over_the_lowest_form_eV": {"r²SCAN": 2.26}}, {"hop": 2, "between_forms": ["E", "D"], "atoms_that_move_A": [["Ru", 2.83]], "Ru_at_the_top": {"height_A": -0.99, "neighbours_A": {"N": [2.11], "Ru": [2.39, 2.45, 2.69, 2.72, 2.73]}, "next_atom_beyond_those_A": 2.91, "Voronoi_volume_A3": 16.3, "Bader_charge_e": 0.24, "moment_muB": 1.01}, "top_over_its_two_ends_eV": {"r²SCAN": [1.59, 1.69]}, "top_over_the_lowest_form_eV": {"r²SCAN": 2.75}}], "lowest_route_along_[2-1-10]": {"hops_in_a_repeat": 10, "repeat_A": {"[2-1-10]": 5.41, "[01-10]": 0.0}, "highest_hop": 2, "migration_barrier_eV": {"r²SCAN": 2.75, "PBEsol": 2.9, "RPBE": 2.57}}, "lowest_route_along_[01-10]": {"hops_in_a_repeat": 10, "repeat_A": {"[2-1-10]": 2.7, "[01-10]": 4.68}, "highest_hop": 2, "migration_barrier_eV": {"r²SCAN": 2.75, "PBEsol": 2.9, "RPBE": 2.57}}}, {"defect": "Ti as an interstitial, or on a site beside an interstitial Ru atom", "not_calculated": "The learned potential put this defect's forms, and any routes that it found, over 1 eV above another's."}], "result": {"in the perfect crystal": {"carried_in_r²SCAN_by": "Ti in place of Ru, with one Ru vacancy", "activation_energy_eV": {"r²SCAN": 5.06, "PBEsol": 5.33, "RPBE": 4.73}}, "along [2-1-10]": {"carried_in_r²SCAN_by": "Ti in place of Ru, with one Ru vacancy", "activation_energy_eV": {"r²SCAN": 3.72, "PBEsol": 4.02, "RPBE": 3.42}}, "along [01-10]": {"carried_in_r²SCAN_by": "Ti in place of Ru, with one Ru vacancy", "activation_energy_eV": {"r²SCAN": 3.72, "PBEsol": 4.02, "RPBE": 3.42}}, "segregation_energy_eV_negative_if_bound": {"r²SCAN": -1.77, "PBEsol": -1.82, "RPBE": -1.6}, "easiest_top_over_the_lowest_state_in_the_perfect_crystal_eV": {"r²SCAN": 1.95, "PBEsol": 2.21, "RPBE": 1.82}, "easiest_direction_less_the_perfect_crystal_eV": {"r²SCAN": -1.33, "PBEsol": -1.3, "RPBE": -1.31}, "agreement": "The methods agree on the sign. In r²SCAN, PBEsol and RPBE the activation energy is lower along the interface. They span 0.03 eV, or 2% of the largest.", "with_the_segregation_energy_counted": {"about": "That difference plus the segregation energy is the change in the activation energy of the flux of Ti, while it's dilute and in equilibrium with the perfect crystal. A strongly bound one soon fills its sites, and then gains less.", "easiest_direction_less_the_perfect_crystal_eV": {"r²SCAN": -3.11, "PBEsol": -3.12, "RPBE": -2.91}, "agreement": "The methods agree on the sign. In r²SCAN, PBEsol and RPBE that flux has a lower activation energy along the interface. They span 0.21 eV, or 7% of the largest."}, "log10_rates": {"about": "The common logarithm of (kT/h) exp(−E/kT), per second, with that activation energy as E. The prefactor is assumed, and entropies and correlation are left out, so it may be off by a few powers of ten.", "at_100_C": {"easiest direction": {"r²SCAN": -37.4, "PBEsol": -41.4, "RPBE": -33.3, "spread": 8.1}, "perfect crystal": {"r²SCAN": -55.4, "PBEsol": -59.1, "RPBE": -51.0, "spread": 8.1}}, "at_400_C": {"easiest direction": {"r²SCAN": -14.7, "PBEsol": -17.0, "RPBE": -12.5, "spread": 4.5}, "perfect crystal": {"r²SCAN": -24.7, "PBEsol": -26.8, "RPBE": -22.3, "spread": 4.5}}}}, "structures": {"of": "Ti in place of Ru, with one Ru vacancy, at the interface, relaxed in r²SCAN", "cell_A": [[8.1129, 4.684, 0.0], [-8.1129, 4.684, 0.0], [0.0, 0.0, 25.2926]], "interface_at_z_A": 12.65, "symbols": "N N N Al Al Al N N N Al Al Al N N N Al Al Al Ru Ru Ru Ru Ru Ru Ru Ru Ru Ru Ru Ru N N N Al Al Al N N N Al Al Al N N N Al Al Al N N N Al Al Al N N N Al Al Al N N N Al Al Al N N N Al Al Al N N N Al Al Al N N N Al Al Al Ru Ru Ru Ru Ru Ru Ru Ru Ru Ru Ru Ru Ru Ru Ru Ru Ru Ru Ru Ru Ru Ru Ru Ru Ru Ru Ru Ru Ru Ru Ru Ru Ru Ru Ru Ru Ru Ru Ru Ru Ru Ru Ru Ru Ru Ru Ru Ru Ru Ru Ru Ru Ru Ru Ru Ru Ru Ru Ru Ru Ru Ru Ru Ru Ru Ru Ru Ru Ru Ru Ti", "lowest_form_A": [[3.61, 0.01, 21.11], [-1.79, 3.13, 21.11], [0.91, 1.56, 21.11], [2.7, 1.58, 21.74], [2.7, 4.67, 21.74], [0.03, 3.13, 21.74], [0.9, 4.7, 21.11], [-4.49, 7.81, 21.11], [-1.8, 6.24, 21.11], [-0.0, 6.27, 21.74], [-0.0, 9.36, 21.74], [-2.68, 7.81, 21.74], [6.31, 4.7, 21.11], [0.92, 7.81, 21.11], [3.61, 6.24, 21.11], [5.41, 6.27, 21.74], [5.41, 9.36, 21.74], [2.73, 7.81, 21.74], [0.45, 0.8, 24.23], [-0.9, 3.12, 24.23], [1.81, 3.13, 24.2], [3.17, 0.78, 24.23], [-2.25, 5.48, 24.23], [-3.6, 7.8, 24.23], [-0.89, 7.81, 24.2], [0.47, 5.47, 24.23], [3.16, 5.48, 24.23], [1.8, 7.8, 24.23], [4.51, 7.81, 24.2], [5.88, 5.47, 24.23], [2.69, 1.62, 13.64], [0.02, 0.02, 13.67], [0.07, 3.12, 13.64], [3.6, 0.02, 14.2], [-1.78, 3.13, 14.2], [0.89, 1.53, 14.28], [3.61, 0.01, 16.11], [-1.79, 3.13, 16.11], [0.91, 1.57, 16.16], [2.72, 1.56, 16.74], [0.0, -0.0, 16.73], [0.0, 3.13, 16.74], [2.71, 1.57, 18.63], [0.01, 0.0, 18.63], [0.01, 3.13, 18.63], [3.61, 0.0, 19.21], [-1.8, 3.13, 19.21], [0.91, 1.56, 19.21], [0.02, 6.23, 13.67], [-2.69, 4.71, 13.68], [-2.72, 7.81, 13.67], [0.88, 4.72, 14.28], [-4.46, 7.82, 14.28], [-1.78, 6.28, 14.21], [0.91, 4.69, 16.16], [-4.5, 7.81, 16.16], [-1.79, 6.26, 16.13], [0.0, 6.26, 16.73], [-2.7, 4.69, 16.7], [-2.69, 7.81, 16.73], [0.01, 6.25, 18.63], [-2.7, 4.69, 18.61], [-2.69, 7.81, 18.63], [0.91, 4.69, 19.21], [-4.5, 7.81, 19.21], [-1.8, 6.25, 19.21], [5.43, 6.23, 13.68], [2.67, 4.64, 13.64], [2.69, 7.81, 13.68], [6.33, 4.66, 14.21], [0.88, 7.81, 14.21], [3.61, 6.24, 14.2], [6.32, 4.68, 16.13], [0.9, 7.81, 16.13], [3.61, 6.24, 16.11], [5.42, 6.25, 16.7], [2.71, 4.7, 16.74], [2.71, 7.81, 16.7], [5.42, 6.25, 18.61], [2.71, 4.69, 18.63], [2.72, 7.81, 18.61], [6.32, 4.7, 19.21], [0.92, 7.81, 19.21], [3.61, 6.25, 19.21], [-0.89, 1.57, 1.03], [-2.26, 3.93, 1.02], [0.45, 3.89, 1.01], [1.84, 1.57, 1.01], [0.46, 0.8, 3.13], [-0.9, 3.13, 3.14], [1.81, 3.13, 3.15], [3.17, 0.78, 3.14], [-0.89, 1.57, 5.3], [-2.25, 3.91, 5.28], [0.46, 3.91, 5.28], [1.81, 1.57, 5.28], [0.45, 0.78, 7.42], [-0.88, 3.13, 7.44], [1.81, 3.13, 7.44], [3.16, 0.8, 7.44], [-0.88, 1.55, 9.56], [-2.22, 3.89, 9.54], [0.5, 3.93, 9.54], [1.77, 1.59, 9.54], [-0.71, 3.12, 11.58], [3.08, 0.95, 11.58], [-3.6, 6.25, 1.03], [-4.97, 8.61, 1.01], [-2.25, 8.57, 1.02], [-0.87, 6.26, 1.01], [-2.24, 5.48, 3.13], [-3.6, 7.81, 3.13], [-0.89, 7.81, 3.15], [0.46, 5.46, 3.13], [-3.6, 6.25, 5.3], [-4.95, 8.59, 5.28], [-2.25, 8.6, 5.28], [-0.9, 6.25, 5.28], [-2.25, 5.47, 7.43], [-3.58, 7.81, 7.42], [-0.89, 7.81, 7.44], [0.45, 5.48, 7.42], [-3.59, 6.27, 9.56], [-4.95, 8.55, 9.54], [-2.2, 8.61, 9.54], [-0.93, 6.28, 9.54], [-2.32, 5.33, 11.61], [-3.33, 7.82, 11.61], [0.33, 9.92, 11.61], [0.32, 5.7, 11.61], [1.81, 6.25, 1.03], [0.44, 8.61, 1.02], [3.16, 8.57, 1.02], [4.54, 6.26, 1.02], [3.17, 5.48, 3.14], [1.8, 7.81, 3.13], [4.52, 7.81, 3.14], [5.87, 5.46, 3.13], [1.81, 6.25, 5.3], [0.46, 8.59, 5.28], [3.16, 8.59, 5.28], [4.51, 6.25, 5.28], [3.16, 5.46, 7.44], [1.82, 7.81, 7.43], [4.52, 7.81, 7.43], [5.87, 5.48, 7.43], [1.79, 6.25, 9.56], [0.45, 8.55, 9.54], [3.17, 8.62, 9.54], [4.49, 6.24, 9.54], [3.07, 5.32, 11.58], [1.97, 7.82, 11.61], [4.51, 7.82, 11.54], [5.79, 5.61, 11.61], [1.81, 3.13, 12.13]], "top_of_the_easiest_route_A": [[3.61, 0.01, 21.11], [-1.79, 3.13, 21.11], [0.91, 1.56, 21.11], [2.7, 1.58, 21.74], [2.7, 4.67, 21.74], [0.03, 3.13, 21.74], [0.9, 4.7, 21.11], [-4.49, 7.81, 21.11], [-1.8, 6.24, 21.11], [-0.0, 6.27, 21.74], [-0.0, 9.36, 21.74], [-2.68, 7.81, 21.74], [6.31, 4.7, 21.11], [0.92, 7.81, 21.11], [3.61, 6.24, 21.11], [5.41, 6.27, 21.74], [5.41, 9.36, 21.74], [2.73, 7.81, 21.74], [0.45, 0.8, 24.23], [-0.9, 3.12, 24.23], [1.81, 3.13, 24.2], [3.17, 0.78, 24.23], [-2.25, 5.48, 24.23], [-3.6, 7.8, 24.23], [-0.89, 7.81, 24.2], [0.47, 5.47, 24.23], [3.16, 5.48, 24.23], [1.8, 7.8, 24.23], [4.51, 7.81, 24.2], [5.88, 5.47, 24.23], [2.39, 1.75, 13.63], [-0.19, 0.18, 13.72], [-0.26, 3.29, 13.74], [3.33, 0.18, 14.21], [-2.04, 3.31, 14.25], [0.65, 1.77, 14.33], [3.42, 0.12, 16.13], [-1.97, 3.24, 16.16], [0.74, 1.68, 16.2], [2.56, 1.67, 16.74], [-0.15, 0.1, 16.74], [-0.16, 3.25, 16.74], [2.62, 1.63, 18.64], [-0.08, 0.06, 18.63], [-0.08, 3.2, 18.63], [3.53, 0.06, 19.21], [-1.88, 3.19, 19.21], [0.82, 1.62, 19.21], [-0.21, 6.4, 13.56], [-2.98, 4.86, 13.73], [-2.93, 7.94, 13.72], [0.7, 4.83, 14.22], [-4.74, 7.94, 14.22], [-2.01, 6.37, 14.19], [0.76, 4.8, 16.12], [-4.67, 7.91, 16.14], [-1.94, 6.35, 16.12], [-0.15, 6.35, 16.73], [-2.87, 4.8, 16.71], [-2.85, 7.9, 16.7], [-0.08, 6.31, 18.63], [-2.79, 4.75, 18.62], [-2.78, 7.87, 18.61], [0.83, 4.75, 19.22], [-4.57, 7.87, 19.21], [-1.88, 6.3, 19.21], [5.21, 6.41, 13.65], [2.52, 4.85, 13.66], [2.47, 7.95, 13.72], [6.1, 4.82, 14.26], [0.69, 7.93, 14.24], [3.41, 6.4, 14.24], [6.15, 4.8, 16.14], [0.74, 7.91, 16.14], [3.46, 6.36, 16.14], [5.26, 6.36, 16.74], [2.57, 4.79, 16.72], [2.56, 7.92, 16.72], [5.33, 6.31, 18.63], [2.63, 4.75, 18.62], [2.63, 7.87, 18.62], [6.24, 4.74, 19.21], [0.84, 7.86, 19.21], [3.53, 6.3, 19.21], [-0.85, 1.54, 1.02], [-2.22, 3.9, 1.02], [0.49, 3.86, 1.02], [1.87, 1.54, 1.01], [0.55, 0.74, 3.15], [-0.82, 3.08, 3.13], [1.89, 3.08, 3.14], [3.25, 0.72, 3.14], [-0.77, 1.5, 5.28], [-2.13, 3.82, 5.3], [0.58, 3.83, 5.3], [1.93, 1.49, 5.27], [0.62, 0.67, 7.42], [-0.72, 3.04, 7.42], [1.98, 3.02, 7.43], [3.34, 0.67, 7.4], [-0.67, 1.47, 9.53], [-2.06, 3.81, 9.63], [0.69, 3.77, 9.58], [2.01, 1.38, 9.49], [-0.54, 3.06, 11.66], [2.19, 2.59, 11.58], [-3.56, 6.23, 1.02], [-4.92, 8.59, 1.02], [-2.21, 8.55, 1.02], [-0.83, 6.23, 1.01], [-2.16, 5.42, 3.15], [-3.53, 7.76, 3.13], [-0.81, 7.76, 3.13], [0.54, 5.41, 3.13], [-3.47, 6.18, 5.28], [-4.83, 8.52, 5.28], [-2.11, 8.52, 5.29], [-0.77, 6.17, 5.27], [-2.08, 5.36, 7.42], [-3.43, 7.74, 7.36], [-0.73, 7.7, 7.4], [0.63, 5.36, 7.44], [-3.4, 6.15, 9.48], [-4.72, 8.42, 9.53], [-2.0, 8.43, 9.55], [-0.72, 6.09, 9.52], [-3.4, 5.03, 11.66], [-3.28, 7.72, 11.63], [-0.64, 7.51, 11.57], [0.65, 5.4, 11.55], [1.85, 6.23, 1.02], [0.48, 8.59, 1.01], [3.2, 8.55, 1.02], [4.58, 6.23, 1.02], [3.25, 5.43, 3.14], [1.88, 7.77, 3.13], [4.6, 7.76, 3.13], [5.95, 5.41, 3.14], [1.93, 6.17, 5.28], [0.58, 8.52, 5.28], [3.29, 8.5, 5.3], [4.64, 6.17, 5.27], [3.32, 5.35, 7.43], [1.99, 7.72, 7.41], [4.69, 7.7, 7.45], [6.04, 5.36, 7.42], [2.03, 6.14, 9.54], [0.7, 8.48, 9.55], [3.43, 8.51, 9.58], [4.69, 6.06, 9.54], [3.2, 5.19, 11.61], [2.21, 7.77, 11.63], [4.78, 7.33, 11.69], [6.12, 5.3, 11.53], [0.56, 0.51, 11.84]]}, "notes_on_the_results": {"doubts": ["For Ti in place of Ru, with one Ru vacancy, at the interface: at its highest point in either direction the two sides have sheared by 0.4 Å, which one defect couldn't do to a wide interface, so that barrier may depend on the cell's width."]}, "run_times": ["search for forms and paths on the learned potential PET-MAD, 23 runs (95 to 156 atoms): 2 to 3,744 s each on 8 vCPUs (AMD EPYC, Intel Xeon).", "search for forms and paths on the learned potential PET-MAD, 2 runs (155 to 157 atoms): 1,091 to 6,609 s each on 16 vCPUs (Intel Xeon).", "force constants on the learned potential PET-MAD, from which DFT's optimiser starts, 11 runs (155 to 156 atoms): 41 to 216 s each on 8 vCPUs (AMD EPYC, Intel Xeon).", "r²SCAN relaxations of forms, paths and saddles in the DFT code, 16 runs (155 to 156 atoms): 12 to 94 s each on one H100.", "r²SCAN single point, with a search for lower electronic states, in the DFT code, 8 runs (155 to 156 atoms): 53 to 71 s each on one H100.", "PBEsol stresses of the perfect crystal, for its lattice, in the DFT code (2 atoms): 13 s on 16 vCPUs (AMD EPYC).", "PBEsol single point, with a search for lower electronic states, in the DFT code, 3 runs (155 to 156 atoms): 28 to 30 s each on one H100.", "RPBE stresses of the perfect crystal, for its lattice, in the DFT code (2 atoms): 13 s on 16 vCPUs (AMD EPYC).", "RPBE single point, with a search for lower electronic states, in the DFT code, 3 runs (155 to 156 atoms): 29 to 35 s each on one H100.", "r²SCAN single point, with a search for lower electronic states, in the DFT code (156 atoms): 51 s on one H200.", "PBEsol single point, with a search for lower electronic states, in the DFT code (156 atoms): 24 s on one H200.", "RPBE single point, with a search for lower electronic states, in the DFT code (156 atoms): 26 s on one H200.", "r²SCAN relaxations of forms, paths and saddles in the DFT code, 12 runs (95 to 96 atoms): 220 to 1,265 s each on 8 vCPUs (AMD EPYC, Intel Xeon).", "r²SCAN single point, with a search for lower electronic states, in the DFT code, 8 runs (95 to 96 atoms): 584 to 3,179 s each on 8 vCPUs (AMD EPYC, AMD EPYC 9755, Intel Xeon).", "PBEsol single point, with a search for lower electronic states, in the DFT code, 4 runs (95 to 96 atoms): 355 to 676 s each on 8 vCPUs (AMD EPYC, AMD EPYC 9755).", "RPBE single point, with a search for lower electronic states, in the DFT code, 4 runs (95 to 96 atoms): 338 to 767 s each on 8 vCPUs (AMD EPYC, AMD EPYC 9755)."]}